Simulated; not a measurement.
{"material": "amorphous SiO₂/largely crystalline HfO₂ with an oxide layer of 50% Lu and 50% Sc", "family": "dipole layers between amorphous silica and largely crystalline hafnia", "design": {"dopant": "Sc", "codopant": "Lu", "share": 50}, "added_cations_1e14_per_cm2": {"Lu": 3.63, "Sc": 3.63}, "method": "Learned potentials made this structure. NEP89 quenched the two films, and PET-MAD relaxed them, and then, with every mass set to 25 u, melted the middle of the stack at 5000 K, held it at 3200 K for 4.5 ps, cooled it to 1400 K in 9 ps and then to 100 K, and relaxed it. r²SCAN at 500 eV (PAW, Γ point, dipole correction) then relaxed it for up to 12 steps, towards 0.12 eV/Å. Atoms tagged 0 stayed where the potentials put them, and those tagged 2 moved as one body. The undoped stacks' and crystalline oxides' values were calculated beforehand in the DFT code, with the same PAW files. A threshold shift is the vacuum step of a blank, which is the same stack with a layer of HfO₂, less this stack's.", "check_against_measurements": "This method missed its check: for six elements, differences between mean shifts were 0.32 V off, where 0.25 was allowed and predicting no change gives 0.44. That supports a large change's direction, and not its size. The other quantities are unchecked. No measured shift was compared for Lu. Measured with Sc alone, in other stacks: −0.05 V for a whole film of its oxide, with fixed charge taken out (Adachi et al., ECS Transactions 11(4), 157, 2007).", "limits": "There is no silicon channel, gate metal or fixed charge, and the layer was put at the interface by hand. The potentials have no explicit long-range electrostatics. PET-MAD's energies favour large dipoles more than r²SCAN's do, so it probably exaggerates differences between layers. The slab's free faces can set its gap. The melt's height is fixed by an assumed volume for each oxide, which the added thickness mostly repeats.", "note": "This is one small glass. Its step scatters from glass to glass by 0.6 to 1.2 V, depending on the layer, so only the mean of many is a prediction. A state's shares are as the DFT code divides it among the atoms, and another division would give other shares.", "zero_of_the_shifts": "The blank only adds HfO₂ to HfO₂, which should shift nothing, yet its vacuum step lies 0.26 ± 0.05 V from that of the stack with no layer, for an unknown cause. So the zero of these shifts is unsure by about that much, and those from the blank were mostly more negative than the measured ones. This layer's mean shift is negative from the blank and positive from the stack with no layer, so the calculation doesn't show which way it moves a threshold.", "threshold_shift_of_all_cells_V": {"mean": -0.151, "standard_error": 0.079, "cells": 128, "mean_from_the_stack_with_no_layer": 0.113}, "r2SCAN": {"vacuum_step_hafnia_less_silica_eV": -0.804, "slab_gap_eV": 4.287, "highest_filled_state_shares": {"Si": 0.0, "O": 0.93, "Hf": 0.03, "Lu": 0.02, "Sc": 0.02}, "lowest_empty_state_shares": {"Si": 0.02, "O": 0.35, "Hf": 0.09, "Lu": 0.02, "Sc": 0.51}, "threshold_shift_V": -0.736, "largest_force_left_eV_per_angstrom": 0.059, "dopants": {"Lu": {"effective_coordination_number": 5.16, "oxygen_bond_angstrom": 2.211, "share_of_its_oxygens_on_Si": 0.55, "share_of_its_oxygens_on_Hf": 0.68}, "Sc": {"effective_coordination_number": 4.87, "oxygen_bond_angstrom": 2.075, "share_of_its_oxygens_on_Si": 0.39, "share_of_its_oxygens_on_Hf": 0.67}}, "Si_O_Si_bridges": 39, "oxygens_on_one_Si": 18, "O_O_bonds": 0}, "structure_from_the_learned_potentials": {"cell_angstrom": [10.5, 10.5, 29.0], "elements": "Si O Si O O O O Si Si Si O Si Si O O O O O Si O O O Si Si O O Si O O Si Si O Si O O O O O Si O O Si O O O O O Si Si O O O O Si Si O O O O O O Si Si O O O O Si O Si O O O Hf Hf O Hf Hf O Hf Hf O O O O O O O O O Hf Hf Hf O O O O O O O Hf Hf Hf Hf O O O O Hf O O O Hf O O Hf O O O O O Hf O O O O O Hf O O O O Hf O Hf Hf Hf Hf O O O O O Hf Lu O O Lu O O Lu O O O Sc Sc Sc O O O Lu O O Sc", "tags": "11111001000011011001110101010110000100111000010100101100000111001011101122211121121121111122211112121112121211111212221211212212111211111211122111111111111111111111", "positions_angstrom": [[6.4, 6.823, 9.62], [0.247, 0.066, 12.203], [1.547, 4.38, 10.62], [4.118, 0.866, 13.01], [7.348, 0.321, 9.946], [4.228, 0.771, 5.968], [3.615, 0.023, 8.323], [10.447, 6.981, 10.052], [8.544, 1.323, 6.084], [1.654, 8.799, 6.588], [7.317, 7.693, 6.065], [6.32, 3.353, 6.12], [7.964, 8.548, 13.576], [6.981, 3.107, 10.293], [10.498, 6.438, 8.509], [6.742, 5.876, 10.839], [8.997, 7.208, 10.612], [3.289, 8.769, 6.419], [4.272, 9.977, 6.938], [6.757, 8.368, 9.85], [4.457, 3.343, 13.806], [7.191, 9.18, 14.846], [1.027, 1.058, 5.799], [5.746, 2.951, 9.211], [3.034, 5.487, 7.985], [4.699, 1.926, 9.899], [7.544, 6.204, 6.708], [0.72, 8.391, 10.551], [8.376, 9.32, 7.948], [5.216, 1.872, 13.626], [7.309, 3.098, 11.906], [3.107, 3.1, 7.094], [0.102, 6.146, 6.93], [7.594, 2.522, 5.535], [7.888, 10.376, 5.668], [5.74, 1.429, 15.079], [9.104, 5.886, 6.401], [1.35, 9.315, 8.13], [3.043, 3.576, 14.663], [9.892, 0.081, 9.706], [1.35, 3.255, 11.72], [2.081, 4.222, 7.629], [1.308, 1.248, 7.405], [0.946, 4.78, 6.622], [2.177, 1.953, 5.021], [2.488, 5.009, 14.081], [8.712, 1.345, 7.728], [6.751, 9.592, 10.852], [7.343, 9.203, 6.668], [6.665, 4.953, 6.128], [6.461, 1.892, 12.579], [1.139, 9.95, 5.541], [5.192, 9.759, 11.286], [3.941, 5.51, 9.328], [8.544, 0.18, 8.852], [5.803, 9.532, 7.06], [6.145, 2.661, 7.598], [0.892, 7.412, 6.28], [7.179, 6.339, 8.287], [8.911, 3.284, 12.047], [1.41, 3.785, 9.071], [0.496, 10.007, 10.707], [2.012, 0.276, 8.516], [4.918, 3.121, 5.283], [0.456, 5.638, 10.906], [10.025, 1.533, 5.439], [1.832, 0.408, 10.127], [3.198, 6.438, 14.363], [5.055, 4.387, 9.124], [3.613, 2.255, 5.794], [4.759, 6.889, 9.425], [10.425, 3.586, 16.934], [2.093, 9.629, 22.13], [9.099, 7.958, 23.26], [0.36, 5.521, 21.652], [2.565, 7.362, 17.579], [9.056, 2.528, 20.971], [0.143, 4.856, 18.432], [9.108, 4.531, 22.157], [5.879, 10.091, 16.075], [5.631, 7.82, 19.502], [7.35, 6.712, 23.388], [7.266, 6.213, 19.696], [7.364, 1.055, 20.862], [5.597, 1.565, 22.834], [4.248, 6.072, 15.564], [9.027, 1.622, 19.056], [0.358, 8.827, 19.893], [1.794, 2.566, 14.677], [4.393, 9.168, 15.085], [3.84, 0.23, 22.667], [7.341, 0.229, 22.679], [5.596, 7.966, 23.254], [3.942, 8.971, 19.89], [3.865, 3.628, 20.624], [9.136, 6.231, 17.959], [3.786, 1.13, 20.874], [3.852, 9.152, 23.97], [7.302, 0.871, 17.011], [9.1, 1.561, 22.85], [9.078, 2.054, 16.64], [3.81, 5.625, 17.624], [3.842, 0.338, 18.925], [3.86, 5.524, 21.65], [3.814, 6.304, 19.666], [2.098, 1.565, 22.832], [5.612, 6.9, 17.743], [2.088, 7.059, 21.453], [5.991, 5.734, 14.083], [5.573, 1.649, 19.079], [0.486, 6.36, 19.747], [7.367, 8.806, 19.969], [2.146, 2.58, 20.957], [5.61, 4.538, 22.147], [6.958, 5.607, 15.698], [0.339, 0.227, 22.677], [5.59, 7.058, 21.448], [3.849, 6.71, 23.391], [9.06, 9.546, 18.328], [0.345, 9.147, 23.979], [5.76, 9.59, 18.12], [7.459, 0.156, 18.966], [7.339, 9.15, 23.979], [2.599, 9.292, 12.321], [2.109, 4.535, 22.149], [0.35, 6.707, 23.397], [7.36, 3.59, 20.588], [7.364, 5.522, 21.65], [0.22, 3.754, 20.217], [9.551, 8.322, 13.661], [2.036, 4.637, 17.993], [5.598, 9.63, 22.118], [7.135, 5.417, 17.686], [2.1, 7.591, 14.584], [9.15, 7.793, 19.464], [2.176, 7.943, 19.505], [5.599, 2.641, 21.028], [2.096, 7.961, 23.259], [7.662, 3.498, 17.258], [2.117, 9.794, 18.363], [0.395, 1.192, 20.853], [9.102, 7.054, 21.452], [9.093, 9.625, 22.133], [0.951, 8.999, 13.514], [2.603, 9.218, 16.303], [6.82, 4.385, 12.864], [4.041, 0.622, 16.928], [5.635, 2.566, 17.106], [9.267, 2.021, 14.743], [7.352, 7.017, 13.321], [8.46, 5.705, 11.888], [3.578, 3.535, 16.232], [5.353, 4.403, 18.094], [0.346, 1.095, 17.103], [3.808, 0.672, 11.029], [0.244, 0.209, 18.908], [4.302, 9.039, 13.069], [1.241, 10.097, 14.984], [2.303, 1.891, 18.947], [4.343, 6.893, 13.255], [0.118, 2.179, 13.162], [7.573, 9.409, 12.235], [2.992, 5.177, 10.607], [1.743, 2.56, 17.011]]}, "structure_after_r2SCAN": {"cell_angstrom": [10.5, 10.5, 29.0], "elements": "Si O Si O O O O Si Si Si O Si Si O O O O O Si O O O Si Si O O Si O O Si Si O Si O O O O O Si O O Si O O O O O Si Si O O O O Si Si O O O O O O Si Si O O O O Si O Si O O O Hf Hf O Hf Hf O Hf Hf O O O O O O O O O Hf Hf Hf O O O O O O O Hf Hf Hf Hf O O O O Hf O O O Hf O O Hf O O O O O Hf O O O O O Hf O O O O Hf O Hf Hf Hf Hf O O O O O Hf Lu O O Lu O O Lu O O O Sc Sc Sc O O O Lu O O Sc", "tags": "11111001000011011001110101010110000100111000010100101100000111001011101122211121121121111122211112121112121211111212221211212212111211111211122111111111111111111111", "positions_angstrom": [[6.418, 6.807, 9.63], [0.273, 0.037, 12.18], [1.578, 4.384, 10.601], [4.185, 0.828, 12.959], [7.356, 0.319, 9.94], [4.228, 0.771, 5.968], [3.615, 0.023, 8.323], [10.479, 6.986, 10.041], [8.544, 1.323, 6.084], [1.654, 8.799, 6.588], [7.317, 7.693, 6.065], [6.32, 3.353, 6.12], [8.074, 8.487, 13.505], [7.036, 3.086, 10.221], [10.498, 6.438, 8.509], [6.779, 5.849, 10.834], [9.033, 7.213, 10.599], [3.289, 8.769, 6.419], [4.272, 9.977, 6.938], [6.805, 8.344, 9.845], [4.564, 3.308, 13.65], [7.365, 9.13, 14.802], [1.027, 1.058, 5.799], [5.754, 2.936, 9.205], [3.034, 5.487, 7.985], [4.727, 1.896, 9.895], [7.544, 6.204, 6.708], [0.762, 8.384, 10.534], [8.376, 9.32, 7.948], [5.313, 1.827, 13.517], [7.402, 3.024, 11.818], [3.107, 3.1, 7.094], [0.102, 6.146, 6.93], [7.594, 2.522, 5.535], [7.888, 10.376, 5.668], [5.862, 1.399, 14.964], [9.104, 5.886, 6.401], [1.35, 9.315, 8.13], [3.161, 3.529, 14.526], [9.897, 0.065, 9.696], [1.427, 3.243, 11.685], [2.081, 4.222, 7.629], [1.308, 1.248, 7.405], [0.946, 4.78, 6.622], [2.177, 1.953, 5.021], [2.58, 4.961, 13.967], [8.712, 1.345, 7.728], [6.798, 9.57, 10.84], [7.343, 9.203, 6.668], [6.665, 4.953, 6.128], [6.553, 1.807, 12.466], [1.139, 9.95, 5.541], [5.242, 9.724, 11.258], [3.958, 5.507, 9.319], [8.544, 0.18, 8.852], [5.803, 9.532, 7.06], [6.145, 2.661, 7.598], [0.892, 7.412, 6.28], [7.179, 6.339, 8.287], [9.007, 3.21, 11.932], [1.413, 3.784, 9.064], [0.51, 9.997, 10.681], [2.012, 0.276, 8.516], [4.918, 3.121, 5.283], [0.477, 5.63, 10.894], [10.025, 1.533, 5.439], [1.826, 0.423, 10.114], [3.305, 6.386, 14.221], [5.054, 4.367, 9.133], [3.613, 2.255, 5.794], [4.781, 6.881, 9.421], [10.589, 3.539, 16.812], [2.265, 9.603, 21.97], [9.271, 7.932, 23.1], [0.532, 5.495, 21.492], [2.735, 7.368, 17.431], [9.226, 2.506, 20.82], [0.318, 4.842, 18.27], [9.28, 4.505, 21.997], [6.028, 10.06, 15.967], [5.795, 7.796, 19.35], [7.522, 6.686, 23.228], [7.432, 6.194, 19.532], [7.533, 1.039, 20.709], [5.769, 1.539, 22.674], [4.361, 6.034, 15.414], [9.189, 1.591, 18.904], [0.504, 8.801, 19.761], [1.914, 2.517, 14.56], [4.548, 9.117, 14.978], [4.012, 0.204, 22.507], [7.513, 0.203, 22.518], [5.768, 7.94, 23.093], [4.108, 8.948, 19.764], [4.037, 3.61, 20.473], [9.299, 6.202, 17.791], [3.954, 1.115, 20.725], [4.023, 9.126, 23.81], [7.452, 0.84, 16.878], [9.272, 1.535, 22.69], [9.224, 2.028, 16.54], [3.968, 5.622, 17.478], [4.008, 0.309, 18.802], [4.032, 5.498, 21.49], [3.983, 6.289, 19.506], [2.27, 1.539, 22.672], [5.783, 6.898, 17.576], [2.26, 7.033, 21.293], [6.07, 5.668, 13.941], [5.736, 1.63, 18.941], [0.656, 6.34, 19.586], [7.53, 8.783, 19.831], [2.316, 2.562, 20.807], [5.782, 4.512, 21.987], [7.052, 5.517, 15.538], [0.51, 0.201, 22.517], [5.762, 7.032, 21.288], [4.021, 6.684, 23.231], [9.217, 9.516, 18.178], [0.517, 9.121, 23.818], [5.905, 9.574, 18.005], [7.615, 0.128, 18.83], [7.511, 9.124, 23.819], [2.665, 9.312, 12.202], [2.281, 4.509, 21.989], [0.522, 6.681, 23.237], [7.533, 3.57, 20.434], [7.536, 5.496, 21.49], [0.393, 3.735, 20.056], [9.66, 8.234, 13.553], [2.202, 4.63, 17.829], [5.77, 9.604, 21.958], [7.294, 5.397, 17.522], [2.23, 7.558, 14.431], [9.305, 7.761, 19.3], [2.334, 7.929, 19.367], [5.771, 2.621, 20.879], [2.267, 7.935, 23.099], [7.809, 3.474, 17.132], [2.265, 9.782, 18.266], [0.561, 1.176, 20.7], [9.274, 7.028, 21.292], [9.265, 9.599, 21.973], [1.043, 8.949, 13.42], [2.748, 9.246, 16.192], [6.944, 4.294, 12.798], [4.167, 0.573, 16.796], [5.782, 2.549, 16.973], [9.336, 2.013, 14.639], [7.434, 6.982, 13.251], [8.567, 5.631, 11.827], [3.729, 3.477, 16.075], [5.506, 4.4, 17.934], [0.507, 1.054, 16.967], [3.824, 0.61, 11.002], [0.394, 0.18, 18.776], [4.356, 8.968, 12.988], [1.346, 10.048, 14.875], [2.479, 1.88, 18.803], [4.429, 6.839, 13.1], [0.2, 2.132, 13.087], [7.652, 9.391, 12.202], [3.006, 5.195, 10.599], [1.9, 2.516, 16.881]]}, "run_times": ["melt and quench of 2 cells with the learned potential PET-MAD, 64 runs (164 atoms): 2,068 to 5,318 s each on 4 vCPUs (AMD EPYC, Intel Xeon).", "r²SCAN relaxation, 128 runs (164 atoms): 130 to 958 s each on 16 vCPUs (AMD EPYC, Intel Xeon).", "HSE06 single point, 4 runs (164 atoms): 495 to 709 s each on 16 vCPUs (AMD EPYC)."]}